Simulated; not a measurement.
{"material": "Pm-3m HoMg(110) on Pm-3n V₃Ge(110)", "family": "joints between two conductors", "design": {"substrate": "V3Ge", "film": "HoMg", "fit": 1}, "method": "One abrupt interface between two stoichiometric slabs in vacuum, at 0 K, with the film strained to the substrate. Indices are on the axes of each space group's standard setting. Each crystal was relaxed beforehand in r²SCAN+rVV10 in VASP. The learned potential PET-MAD ranked its faces and endings, and with D3 chose the arrangement, and but for magnetic metals and some other magnets set the film's thinning and inner displacements and each slab's far face, which DFT holds as they are. r²SCAN+rVV10 in our DFT code (PAW, 480 eV, dipole correction) relaxed up to 6 Å on each side of the interface, and the same atoms of each slab alone, for up to three pairs of endings. The values are those of the pair with the highest work of separation less the cost of its two cuts, which is the potential's less what the bare slabs gain in DFT.", "check_against_measurements": {"summary": "The works were compared with published values for 30 pairs. The 6 pairs of solid elements, whose values rest on estimated surface energies, were 0.27 J/m² off (root mean square), but the 24 of a metal on a carbide, nitride or boride, mostly measured as liquid drops and then raised by 28% (the median by which the solid metals' calculated surface energies exceed their liquids' measured surface tensions), were 1.3 J/m² too high on average, and their differences hardly beat predicting none (1.15 against 1.26 J/m²). The work functions of 41 faces, nearly all of elements, were 0.31 eV off, and 0.11 eV too low on average. Works between other compounds, and the distance, are unchecked. About a fifth of the library was added after this comparison: most of its magnets, ordered alloys and semimetals, every crystal of over 24 atoms, and those with Pr, Nd or a noble gas.", "properties": {"work of separation": {"bar": "missed, with an error in a change of 1.18 J/m², against a bar of 0.45 and 1.44 for predicting no change", "least_change_taken_as_resolved": "1.45 J/m²"}, "contact potential": {"bar": "missed, with an error in a change of 0.41 eV, against a bar of 0.30 and 0.82 for predicting no change", "least_change_taken_as_resolved": "0.45 eV"}}}, "known_limit": "Where our DFT code holds a lanthanide's 4f shell in the core, it uses pslibrary's PAW files with an added f projector. That projector was set by agreement with VASP, so a repeat in VASP isn't wholly independent.", "warnings": ["V₃Ge is taken to have no magnetic order, and so has no spin here, whether or not r²SCAN would give it a moment.", "The 4f electrons of Ho are held in the core, as for a trivalent atom, by pslibrary's PAW files with an added f projector that was set by agreement with VASP.", "Nothing tests how far the two crystals would react in time, or whether this interface could be grown. Other faces, endings or oxygen contents can give very different values."], "substrate": {"formula": "V3Ge", "space_group": "Pm-3n", "lattice_lengths_A": [4.73, 4.73, 4.73], "face": "(110)", "cells_in_the_ending": 1, "outer_planes_before_relaxing": "V₂, V₂ at 0.8 Å, V₂ at 1.7 Å, Ge₂ at 2.5 Å", "on_the_relaxed_bare_face": "each element's outermost atom lies at a depth of 0.0 Å for V and 2.4 Å for Ge", "bare_work_function_eV": 3.84}, "film": {"formula": "HoMg", "space_group": "Pm-3m", "lattice_lengths_A": [3.764, 3.764, 3.764], "face": "(110)", "cells_in_the_ending": 1, "outer_planes_before_relaxing": "HoMg, HoMg at 2.7 Å", "on_the_relaxed_bare_face": "each element's outermost atom lies at a depth of 0.0 Å for Mg and 0.3 Å for Ho", "note": "The lattice lengths are the unstrained crystal's, and the bare levels the strained film's.", "bare_work_function_eV": 3.66}, "fit": "3 cells of HoMg(110) on 2 of V₃Ge(110), with [1-11] along [1-10], in 63.3 Å² and 94 atoms; the film is strained by +2.6% and +2.6% in the plane and −1.1% along its normal", "values": {"work_of_separation_J_per_m2": 2.96, "shortest_distance_across_A": 2.65, "contact_potential_eV": -0.18}, "standard_errors": {}, "definitions": {"work_of_separation_J_per_m2": "The energy to part the interface into two relaxed slabs, with the film still strained.", "shortest_distance_across_A": "The shortest distance between an atom of the substrate and one of the film.", "contact_potential_eV": "The film's work function less the substrate's, on the bare faces that join."}, "search": ["the learned potential PET-MAD, with D3's dispersion, relaxed 30 placings of 3 pairs of endings, and has a work of separation of 3.10 J/m² for this one", "V₃Ge ends, before relaxing and in one cell of its face, in V₂, V₂ at 0.8 Å, V₂ at 1.7 Å, Ge₂ at 2.5 Å", "HoMg ends, before relaxing and in one cell of its face, in HoMg, HoMg at 2.7 Å", "the potential has no spin, and was given Y in place of Ho"], "other_endings": ["in the same DFT with V₃Ge ending in Ge₂, V₂ at 0.8 Å, V₂ at 1.7 Å, V₂ at 2.5 Å, which ranks 0.16 J/m² behind: contact potential −1.29 eV and work of separation 2.79 J/m², with a bare work function of 4.95 eV for V₃Ge and Mg–Ge nearest across (its joined cell's furthest atom, of Ho, moved 0.49 Å)", "in the same DFT with V₃Ge ending in Ge, V₂ at 0.8 Å, V₂ at 1.7 Å, V₂ at 2.5 Å (the cut goes through a plane of Ge₂, and leaves it partly filled, with Ge), which ranks 0.27 J/m² behind: contact potential −1.05 eV and work of separation 2.68 J/m², with a bare work function of 4.72 eV for V₃Ge and Mg–Ge nearest across (its joined cell's furthest atom, of Mg, moved 0.71 Å)"], "bonding": "shortest distance across 2.65 Å (Ho–V, the film's atom first); contacts within 1.17 times their covalent radii and 0.7 Å of both atoms' shortest: Ho–V 17.4 per nm² at 2.65–3.32 Å, Mg–V 17.4 per nm² at 2.67–3.26 Å", "structure": {"cell_A": [[0.0, 6.689, 0.0], [-9.46, 0.0, 0.0], [0.0, 0.0, 38.4]], "symbols": "Ge Ge V V V V V V Ge Ge V V V V V V Ge Ge V V V V V V Ge Ge V V V V V V Ge Ge V V V V V V Ge Ge V V V V V V Ge Ge V V V V V V Ge Ge V V V V V V Ho Mg Ho Mg Ho Mg Ho Mg Ho Mg Ho Mg Ho Mg Ho Mg Ho Mg Ho Mg Ho Mg Ho Mg Ho Mg Ho Mg Ho Mg", "substrate_atoms": 64, "positions_from_the_learned_potential_A": [[-4.73, 6.64, 6.73], [-2.37, 3.38, 6.73], [-2.36, 5.94, 7.41], [-4.73, 4.09, 7.4], [-3.55, 1.67, 8.28], [-1.18, 1.67, 8.28], [-2.36, 4.26, 9.11], [-4.73, 5.77, 9.11], [-4.73, 3.33, 9.94], [-2.36, 0.01, 9.94], [-2.36, 2.5, 10.75], [-4.73, 0.84, 10.75], [-3.55, 5.01, 11.59], [-1.18, 5.02, 11.59], [-2.36, 0.84, 12.42], [-4.73, 2.51, 12.42], [-4.73, 0.0, 13.26], [-2.36, 3.34, 13.26], [-2.36, 5.85, 14.1], [-4.73, 4.19, 14.07], [-3.54, 1.67, 14.91], [-1.2, 1.65, 14.92], [-2.35, 4.16, 15.77], [-4.72, 5.84, 15.72], [-4.72, 3.37, 16.5], [-2.36, 6.67, 16.6], [-2.36, 2.45, 17.56], [-4.75, 0.94, 17.34], [-3.45, 4.91, 18.24], [-1.06, 4.94, 18.32], [-3.09, 0.68, 19.06], [-4.73, 2.78, 18.99], [-9.46, 6.64, 6.73], [-7.1, 3.38, 6.73], [-7.09, 5.94, 7.41], [-0.0, 4.09, 7.4], [-8.28, 1.67, 8.28], [-5.91, 1.67, 8.28], [-7.09, 4.26, 9.11], [-9.46, 5.77, 9.11], [-0.0, 3.33, 9.94], [-7.09, 0.01, 9.94], [-7.09, 2.5, 10.75], [-9.46, 0.84, 10.75], [-8.28, 5.01, 11.59], [-5.91, 5.02, 11.59], [-7.09, 0.84, 12.42], [0.0, 2.51, 12.42], [0.0, 0.0, 13.26], [-7.09, 3.34, 13.26], [-7.09, 5.85, 14.07], [-9.46, 4.19, 14.06], [-8.28, 1.66, 14.9], [-5.9, 1.68, 14.89], [-7.11, 4.16, 15.77], [-0.01, 5.89, 15.8], [-0.02, 3.33, 16.5], [-7.1, 0.01, 16.52], [-7.13, 2.48, 17.5], [-9.44, 0.82, 17.58], [-8.3, 4.97, 18.12], [-5.94, 5.0, 18.15], [-6.52, 0.76, 18.96], [-9.45, 2.35, 18.88], [-8.07, 0.5, 31.5], [-8.07, 3.84, 31.67], [-6.49, 2.73, 29.03], [-0.18, 1.61, 28.94], [-8.06, 0.5, 26.32], [-8.06, 3.84, 26.32], [-6.55, 2.85, 23.71], [-0.17, 1.5, 23.53], [-8.31, 6.68, 20.83], [-7.46, 3.36, 20.45], [-1.76, 2.72, 31.5], [-1.76, 6.07, 31.67], [-0.18, 4.96, 29.03], [-3.33, 3.84, 28.94], [-1.76, 2.73, 26.32], [-1.76, 6.07, 26.32], [-0.16, 4.85, 23.64], [-3.36, 3.81, 23.68], [-1.98, 2.94, 20.81], [-1.82, 6.16, 21.08], [-4.92, 4.95, 31.5], [-4.91, 1.61, 31.67], [-3.34, 0.5, 29.03], [-6.49, 6.07, 28.94], [-4.91, 4.96, 26.32], [-4.91, 1.61, 26.32], [-3.27, 0.47, 23.78], [-6.48, 6.2, 23.67], [-4.87, 5.16, 20.97], [-4.95, 1.56, 21.37]], "relaxed_positions_A": [[-4.73, 6.64, 6.73], [-2.37, 3.38, 6.73], [-2.36, 5.94, 7.41], [-4.73, 4.09, 7.4], [-3.55, 1.67, 8.28], [-1.18, 1.67, 8.28], [-2.36, 4.26, 9.11], [-4.73, 5.77, 9.11], [-4.73, 3.33, 9.94], [-2.36, 0.01, 9.94], [-2.36, 2.5, 10.75], [-4.73, 0.84, 10.75], [-3.55, 5.01, 11.59], [-1.18, 5.02, 11.59], [-2.36, 0.84, 12.42], [-4.73, 2.51, 12.42], [-4.73, 0.0, 13.26], [-2.36, 3.34, 13.26], [-2.36, 5.86, 14.11], [-4.73, 4.19, 14.07], [-3.55, 1.67, 14.9], [-1.19, 1.66, 14.91], [-2.37, 4.18, 15.78], [-4.73, 5.84, 15.73], [-4.74, 3.36, 16.5], [-2.37, 6.71, 16.6], [-2.35, 2.49, 17.58], [-4.76, 0.94, 17.39], [-3.52, 4.95, 18.2], [-1.11, 4.94, 18.25], [-3.09, 0.71, 19.05], [-4.72, 2.83, 19.0], [-9.46, 6.64, 6.73], [-7.1, 3.38, 6.73], [-7.09, 5.94, 7.41], [-0.0, 4.09, 7.4], [-8.28, 1.67, 8.28], [-5.91, 1.67, 8.28], [-7.09, 4.26, 9.11], [-9.46, 5.77, 9.11], [-0.0, 3.33, 9.94], [-7.09, 0.01, 9.94], [-7.09, 2.5, 10.75], [-9.46, 0.84, 10.75], [-8.28, 5.01, 11.59], [-5.91, 5.02, 11.59], [-7.09, 0.84, 12.42], [0.0, 2.51, 12.42], [0.0, 0.0, 13.26], [-7.09, 3.34, 13.26], [-7.1, 5.86, 14.08], [-9.46, 4.19, 14.07], [-8.28, 1.67, 14.9], [-5.91, 1.68, 14.89], [-7.11, 4.17, 15.77], [-0.02, 5.88, 15.83], [-0.02, 3.34, 16.5], [-7.1, 0.03, 16.53], [-7.14, 2.52, 17.53], [-9.42, 0.85, 17.59], [-8.27, 4.95, 18.14], [-5.91, 5.03, 18.15], [-6.46, 0.75, 18.99], [-9.5, 2.42, 18.9], [-8.03, 0.48, 31.39], [-8.02, 3.83, 31.56], [-6.45, 2.71, 28.91], [-0.14, 1.6, 28.82], [-8.02, 0.48, 26.21], [-8.02, 3.82, 26.21], [-6.49, 2.84, 23.64], [-0.13, 1.5, 23.42], [-8.25, 6.67, 20.78], [-7.42, 3.34, 20.49], [-1.72, 2.71, 31.39], [-1.72, 6.05, 31.56], [-0.14, 4.94, 28.91], [-3.29, 3.83, 28.82], [-1.71, 2.71, 26.21], [-1.71, 6.05, 26.21], [-0.1, 4.84, 23.55], [-3.32, 3.79, 23.61], [-2.01, 3.01, 20.76], [-1.77, 6.21, 21.04], [-4.87, 4.94, 31.39], [-4.87, 1.6, 31.56], [-3.29, 0.48, 28.91], [-6.44, 6.06, 28.82], [-4.87, 4.94, 26.21], [-4.87, 1.59, 26.21], [-3.2, 0.41, 23.71], [-6.43, 6.19, 23.6], [-4.84, 5.2, 20.97], [-4.89, 1.58, 21.36]], "largest_force_eV_per_A": 0.02}, "run_times": ["structure search with the learned potential PET-MAD and D3 (94 atoms): 194 s on 16 vCPUs (AMD EPYC).", "r²SCAN+rVV10 relaxation of a slab in our DFT code, 7 runs (30 to 94 atoms): 53 to 897 s each on 16 vCPUs (AMD EPYC, Intel Xeon).", "r²SCAN+rVV10 single point of a slab in our DFT code, 7 runs (30 to 94 atoms): 51 to 536 s each on 16 vCPUs (AMD EPYC)."]}